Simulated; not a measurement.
{"material": "amorphous B₄₀N₂₉C₂₆H₅ at 2.965 g/cm³", "nominal_atomic_percent": {"B": 40.0, "C": 26.0, "H": 5.0, "N": 29.0}, "how_its_cells_were_made": "Learned potentials (NEPs) cooled 6 melts of about 104 atoms (starting temperature 4000 K) at 8.8 to 140 K/ps, at the stated density. Of several coolings of each, the amorphous one of lowest energy was annealed by the learned potential PET-MAD. The amorphous ones were 6 from NEP89. VASP, in r²SCAN+rVV10 without spin, then relaxed each glass's atoms at 0 K. Springs hindered gas molecules from forming while it was hot. The density is an input. So fast a quench leaves far more dangling bonds than a real film has, and the composition may really crystallise or unmix.", "cells": 6, "density": {"method": "It's an input.", "g_per_cm3": 2.96}, "pressure": {"method": "The static pressure at that density, in r²SCAN+rVV10 by our DFT code.", "known_error": "It was within 1.5 GPa of VASP's in 19 films. It depends on the quench, and isn't a prediction of a deposited film's stress.", "caution": "Some of these results are doubtful; see the notes after them.", "gpa": 14.1, "notes_on_the_results": {"caution": ["At this density the quenched network is strongly compressed, so the values below aren't those of a film that is free of stress."]}}, "thermal_conductivity": {"method": "Calculated by the harmonic theory of Allen and Feldman, in r²SCAN+rVV10 without spin, by our plane-wave PAW DFT code. That relaxed each cell's atoms again at its volume, to 0.003 eV/Å, and found its force constants by perturbation theory, at 500 eV and the k-point (¼, ¼, ¼). They were interpolated to 4×4×4 wavevectors, with the long-ranged forces of the Born charges. Those forces are left out in cells 1 and 4, where the filled and empty levels at that k-point, which may be a defect's, lie within 0.5 eV, and the levels there are smeared by 0.05 eV. A mode's diffusivity sums its couplings to the others by the heat flux, and we gave that sum's delta function a Gaussian's standard deviation of 2.5 to 2.7 meV, which is four spacings of the lower half of the modes. The modes have Bose–Einstein statistics, and the structure is frozen at every temperature. Anharmonicity, the long free paths of sound waves, any electrons' heat and a film's interfaces are left out.", "known_error": "It failed its check, and can read far too low. For 17 films of silicon nitride, silicon and carbon at room temperature, it gave a median 0.7 of the measured value, and 0.4 to 1.0 for eight in ten. It told them apart no better than one constant does. Hydrogenated silicon came out at a third of the measured value, and a bulk diamond-like carbon at under a tenth. Three carbon films read 0.8 to 1.5 at room temperature, and 0.4 to 0.9 at 100 K.", "numerical_tests": "In tests on ten networks' cells, more k-points moved the value at 300 K by 1% or less, and the Born charges' forces by up to 3%. Twice the atoms raised silicon's by 11%. VASP's force constants, with our own sum, agreed within about 1% in one cell.", "cautions": ["Some of these results are doubtful; see the notes after them."], "at_300_k_w_per_m_k": 1.98, "its_standard_error_over_the_cells": 0.01, "by_cell_at_300_k_w_per_m_k": {"1": 1.96, "2": 1.97, "3": 1.99, "4": 2.02, "5": 1.94, "6": 1.99}, "thermal_diffusivity_at_300_k_mm2_per_s": 0.837, "by_temperature_w_per_m_k": {"100 K": 0.455, "150 K": 0.867, "200 K": 1.28, "250 K": 1.66, "300 K": 1.98, "400 K": 2.45, "500 K": 2.75, "600 K": 2.96}, "notes_on_the_results": {"cautions": ["In cells 4, 5 and 6, halving or doubling the Gaussian changes the value at 300 K by 10 to 13%.", "In every cell, halving or doubling the Gaussian changes the value at 100 K by 28 to 40%."]}}, "minimum_thermal_conductivity": {"method": "Cahill and Pohl's formula, for comparison, with the speeds of sound from Voigt's averages of VASP's r²SCAN+rVV10 elastic constants. For those a learned potential proposed how the ions follow a strain.", "known_error": "For 17 films, the value at 300 K was a median 0.75 of the measured one, and 0.55 to 1.5 for eight in ten. It told them apart no better than one constant does.", "longitudinal_and_transverse_speeds_km_per_s": [13.8, 8.14], "at_300_k_w_per_m_k": 1.9, "at_high_temperature_w_per_m_k": 4.8}, "thermodynamics": {"method": "Our harmonic sums over the same r²SCAN+rVV10 modes of our DFT code, at constant volume.", "known_error": "They weren't checked against measurements. They leave out anharmonicity, expansion, the glass transition and the configurational entropy.", "heat_capacity_j_per_g_k": {"100 K": 0.0962, "150 K": 0.241, "200 K": 0.422, "250 K": 0.612, "300 K": 0.797, "400 K": 1.11, "500 K": 1.35, "600 K": 1.53}, "vibrational_entropy_at_300_k_j_per_k_and_mole_of_atoms": 5.05, "zero_point_energy_mev_per_atom": 160.0}, "vibrations": {"method": "Our sums over the same harmonic r²SCAN+rVV10 modes and Allen–Feldman diffusivities of our DFT code, with the cells pooled. A participation ratio is 1 where all atoms share a mode's energy equally.", "known_error": "They weren't checked against measurements. In four cells of various glasses, VASP's wavenumbers agreed within about 5 cm⁻¹ (root mean square). So small a cell describes the lowest band poorly, and overstates a localised mode's participation ratio.", "columns": ["per cent of the modes", "their mean diffusivity in mm²/s", "per cent of the conductivity at 300 K", "their mean participation ratio at Γ", "per cent of the infrared intensity at Γ, by the Born charges of cells 2, 3, 5 and 6"], "by_wavenumber_per_cm": {"0 to 200": [1.8, 2.685, 14.7, 0.12, 1.1], "200 to 400": [9.9, 1.13, 30.4, 0.42, 3.2], "400 to 600": [17.0, 0.811, 28.0, 0.49, 5.2], "600 to 800": [19.3, 0.678, 18.1, 0.49, 9.5], "800 to 1000": [17.7, 0.423, 6.4, 0.4, 18.4], "1000 to 1200": [17.4, 0.23, 2.0, 0.34, 27.5], "1200 to 1400": [11.3, 0.113, 0.3, 0.19, 22.9], "1400 to 1600": [3.7, 0.048, 0.0, 0.07, 8.4], "1600 to 1800": [0.2, 0.002, 0.0, 0.02, 0.5], "2200 to 2400": [0.1, 0.0, 0.0, 0.01, 0.2], "2400 to 2600": [0.1, 0.0, 0.0, 0.01, 0.2], "2600 to 2800": [0.1, 0.011, 0.0, 0.01, 0.9], "2800 to 3000": [0.3, 0.0, 0.0, 0.01, 0.2], "3000 to 3200": [0.5, 0.001, 0.0, 0.01, 1.0], "3200 to 3400": [0.2, 0.0, 0.0, 0.01, 0.2], "3400 to 3600": [0.3, 0.0, 0.0, 0.01, 0.5], "3600 to 3800": [0.1, 0.0, 0.0, 0.01, 0.2]}}, "dielectric_response": {"method": "Perturbation theory in r²SCAN+rVV10 by our DFT code, on a shifted 2×2×2 mesh, with the ions' part from the harmonic modes at Γ. One soft mode can dominate that part in a cell, so these are medians over cells 2, 3, 5 and 6.", "known_error": "These weren't checked against measurements, and defect levels in a quenched cell's gap can inflate them. In 16 cells the electronic constant was a median 7% above that of a method in VASP, and the static one 11%.", "electronic_dielectric_constant": 6.94, "static_dielectric_constant": 11.5, "mean_born_charges_e": {"B": 1.85, "C": -0.5, "H": 0.17, "N": -2.14}}, "run_times": ["r²SCAN+rVV10 relaxation, perturbation theory and Allen–Feldman sums in our DFT code, 2 runs (103 to 105 atoms): 280 to 347 s each on 16 vCPUs (AMD EPYC).", "r²SCAN+rVV10 relaxation, perturbation theory with a field and Allen–Feldman sums in our DFT code, 4 runs (103 to 105 atoms): 366 to 455 s each on 16 vCPUs (AMD EPYC)."]}